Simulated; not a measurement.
{"subject": "Ge with B on 0.463% of the Ge sites (2.0×10²⁰ cm⁻³)", "series": ["Dopants on 0.463% of the Ge sites of Ge (2.0×10²⁰ cm⁻³)", "B in Ge"], "host": {"name": "Ge", "space_group": "Fd-3m", "conventional_vectors_ang": {"a": [5.676, 0.0, 0.0], "b": [0.0, 5.676, 0.0], "c": [0.0, 0.0, 5.676]}, "about": "Its lattice was relaxed beforehand in our DFT code, with r²SCAN. Its conduction edge is taken at L, whose valleys hold nearly all of its electrons, though at this lattice most of these methods put the valley at Γ a little lower.", "conduction_edge_at": "L", "valence_edge_at": "Γ"}, "cell": {"about": "One neutral dopant in a periodic cell with the undoped lattice, so the dopants form an ordered array, all of them substitutional, with no pairs, clusters or compensating defects. It doesn't show whether so much can be dissolved, or how much of it would be active in a real sample. In particular, one neutral dopant can't form a negative DX centre by taking another's electron.", "formula": "Ge215B", "nearest_dopants_apart_ang": 17.0, "vectors_ang": [[17.029, 0.0, 0.0], [0.0, 17.029, 0.0], [0.0, 0.0, 17.029]]}, "structure": {"method": "r²SCAN in VASP 6.6.1 (our patched build), on a k-mesh of 3×3×3, through Γ, with our own optimiser. PBEsol first relaxed 6 starts with no symmetry in a cell of 64 atoms: the dopant on its site, with its neighbours moved out or in, with a bond broken in either of two ways, and shaken. r²SCAN then relaxed the lowest few there, each with the symmetry that it nearly had, and the best once more with no symmetry and a bond stretched. The lowest, and up to three others that might be lower at this concentration, were then relaxed in this cell. A form with less symmetry is taken only if it's lower by about 0.03 eV. In r²SCAN, a dopant whose valence differs from the replaced atom's began with a moment, and unless one is given lost it, or was lower without it. A hybrid's own relaxation, which wasn't run, might trap a carrier that this leaves free.", "site": "Ge site, beside 4 Ge", "point_group": "-43m", "keeps_the_site's_symmetry": true, "dopant's_move_ang": 0.0, "bonds_ang": ["Ge 2.154", "Ge 2.154", "Ge 2.154", "Ge 2.154"], "the_replaced_atom's_bonds_ang": ["Ge 2.458", "Ge 2.458", "Ge 2.458", "Ge 2.458"], "atoms_near_the_dopant_ang": ["B 0.000 0.000 0.000", "Ge -1.244 -1.244 -1.244", "Ge -1.244 1.244 1.244", "Ge 1.244 -1.244 1.244", "Ge 1.244 1.244 -1.244", "Ge -0.014 2.776 2.776", "Ge 0.014 2.776 -2.776", "Ge 0.014 -2.776 2.776", "Ge -0.014 -2.776 -2.776", "Ge 2.776 -0.014 2.776", "Ge 2.776 0.014 -2.776", "Ge 2.776 2.776 -0.014", "Ge 2.776 -2.776 0.014", "Ge -2.776 0.014 2.776", "Ge -2.776 -0.014 -2.776", "Ge -2.776 2.776 0.014", "Ge -2.776 -2.776 -0.014"]}, "lattice_strain": {"method": "r²SCAN in VASP 6.6.1 (our patched build): the doped cell's stress, less the undoped cell's and corrected for the plane waves' cutoff and the forces left on its atoms, over the host's stiffness. This is the strain that would free the cell, to first order, averaged over the dopant's orientations. It includes the free carriers' own effect. The bands below are at the undoped lattice, and the gap's further change is the undoped host's under this strain, in r²SCAN.", "known_error": "Against measured lattices, for 17 dopants in Si, Ge, diamond, GaAs, GaSb and two oxides, the median error in the strain over the dopants' density was 0.25 Å³, or 9%, with every sign right, which passed our check. In those oxides, Nb's in SrTiO₃ was 1% too large, and Sn's in In₂O₃ 37% too small. It has no layered host.", "mean_linear_strain_percent": -0.151, "linear_strain_over_the_dopants'_density_ang3": -7.47, "gap's_further_change_eV": 0.015}, "bands": {"method": "Each method is a self-consistent run in VASP 6.6.1 (our patched build) on the structure above, with a Gaussian smearing of 0.08 eV and no spin–orbit coupling. Our own script unfolds its orbitals by projecting them on the host's Bloch states. A doped cell's band edge is where most of the weight of the host's edge state has gone, so the dopant's own states may lie in the gap beyond it. Where the dopant splits degenerate states, an edge or valley is the mean of those that fold onto one k-point of the cell. Changes are from the same cell with no dopant, and an edge's own shift is against the mean potential at the cores of the host's atoms beyond the dopant's neighbours. A share on an atom is that of the weight within all the atoms' spheres. Carriers count as free where over half of their orbital (or 35%, if that gives a whole number of them) lies on the host's few states nearest the edge, or nearly all on its nearest dozen, and the edge itself holds some. Two filled orbitals that share one such state evenly count as one. The plane waves reach 330 eV, with the PAW files B_GW and Ge_GW. The undoped host's Fermi surface for that many carriers comes from fine k-meshes of its primitive cell, in the same method, at 0 K, and gives the rigid bands' values. The unfolded band's shift and slope at 4 pairs of k-points then give the values with the dopant, and those with the same carriers in a uniform background in its place. Those points lie away from the array's Bragg planes, on HSE06's surface for the nearest of 0.5, 1, 2 or 3 carriers in the cell. An ordered array also slows an orbital just by mixing in the host's states that it folds nearby, as a random alloy wouldn't. So the slope is divided by that which the same mixture of up to 14 of the nearest would have in the rigid bands. The Fermi level and the edges keep the array's repulsion between those states, except among nearly level ones, whose mean is taken. The optical mass is ne²/ε₀ωp², with ωp unscreened, so a measured plasma edge lies lower by about √ε∞. It has no enhancement by phonons. None of these functionals has the carriers' dynamical screening, which narrows a real doped crystal's gap, and only the hybrid has part of their exchange. The absorption edge is the lowest vertical transition that the carriers don't block, whether or not it's allowed, with no excitons or band tails. The band that holds no carriers is taken to shift as its edge does. The array folds host states near the valence edge onto each other, and the dopant's self-consistent potential mixes them. The scattering potential is the root-mean-square matrix element between those that first become nearly level, about 0.16 eV from the edge and 0.37 Å⁻¹ apart, times the cell's volume. Where a second band is nearly level at the same wavevector, the mean includes the element with it too, which may be zero by symmetry. In the Born approximation the rate of scattering between them goes as its square. It isn't a mobility, and says nothing of scattering between other states. It's left out where the dopant mixes them strongly with further levels.", "known_error": "The masses missed our check against measured plasma energies: for 10 pairs of host and dopant, HSE06's median error was 32%, and the meta-GGAs' 19 to 34%. In HSE06, Mo in In₂O₃ got no mass, and counts as a miss. P in Ge was within 1%, Sn in In₂O₃ about 10% too light, C in GaAs 45% too heavy, and Nb in SrTiO₃ 65% too light. Two labs' masses for Al in ZnO themselves differ by a factor of 1.8. The rise of the absorption edge, or of the Fermi level over the valence edge, missed our check: for 10 donors in oxides and GaN, HSE06's was always above the measured one, by a median of 0.24 eV, or 82%, and the meta-GGAs' by 0.23 to 0.29 eV. It had the right order in 39 of the 41 pairs of one lab's samples that differ by over 0.05 eV. The gap's narrowing by carriers missed our check: for Si in β-Ga₂O₃ and Zn in GaAs, HSE06 gave only about 12% of that inferred from measurements, and the meta-GGAs about 5%. In our tests on F in ZnO and Al in Si, a cutoff of 620 eV with finer grids moved the meta-GGAs' change of gap, Fermi level and mass by at most 1%. For Al in 54 atoms of Si, a finer k-mesh moved HSE06's by 3%, 1% and under 1%. The array's shape matters. For 147 dopants in two shapes of cell, scaled to one concentration, r²SCAN's change of gap differed by a median of 0.012 eV (28% of it), and for one in ten by over 0.04 eV, or more than its own size. Between two shapes of cell, for 120 donors and acceptors in r²SCAN, the dopant's effect on the Fermi level differed by a median of 0.006 eV (2% of its depth), and for one in ten by over 0.04 eV (9%). Its effect on the mass differed by under 4% of the mass for nine in ten.", "r²SCAN, a meta-GGA": {"k_mesh": "3×3×3, through Γ", "spin": "It was run without spin.", "outcome": "Each dopant gives 1 free hole to the host's valence band, or 2.0×10²⁰ cm⁻³.", "undoped_gap_eV": 0.448, "gap_change_eV": -0.009, "conduction_edge": {"shift_eV": 0.008, "weight_kept_percent": 100, "on_the_dopant_percent": 0.3}, "valence_edge": {"shift_eV": 0.016, "weight_kept_percent": 100, "on_the_dopant_percent": 0.4}, "next_valleys": [{"band": "conduction", "at": "Γ", "from_the_edge_when_undoped_eV": -0.062, "change_eV": -0.002}, {"band": "conduction", "at": "0.81 of the way from Γ to X", "from_the_edge_when_undoped_eV": 0.346, "change_eV": 0.003}], "free_holes": {"with_the_dopant": {"fermi_level_below_the_valence_edge_eV": 0.152, "fermi_level_below_the_conduction_edge_eV": 0.592, "optical_mass_in_electron_masses": 0.253, "unscreened_plasma_energy_eV": 1.05}, "undoped_in_a_uniform_background": {"gap_change_eV": 0.002, "fermi_level_below_the_valence_edge_eV": 0.153, "absorption_edge's_rise_eV": 0.286, "optical_mass_in_electron_masses": 0.251, "unscreened_plasma_energy_eV": 1.05}, "undoped_with_rigid_bands": {"fermi_level_below_the_valence_edge_eV": 0.153, "absorption_edge's_rise_eV": 0.287, "optical_mass_in_electron_masses": 0.251, "unscreened_plasma_energy_eV": 1.05, "states_at_the_fermi_level_per_eV_cm3": 2.1e+21}, "rigid_bands'_change_with_spin_orbit_coupling": {"fermi_level's_depth_eV": 0.084, "optical_mass_percent": 21}}, "band_at_the_fermi_surface": {"slope_over_the_undoped_band's": 0.99, "at_each_pair_of_k_points": [0.99, 0.99, 0.99, 0.99], "with_only_the_seven_nearest_put_down_to_the_array": 0.99, "with_the_array's_own_slowing": 0.99, "weight_kept_percent": 100, "on_the_dopant_percent": 0.4, "on_the_replaced_atom_when_undoped_percent": 0.5}, "scattering_potential_for_holes_eV_ang3": 43.0, "notes": ["It's given no absorption edge with the dopant, since the conduction band wasn't followed at that transition's k-point.", "In this method the undoped conduction band has another state 0.06 eV further into the gap than the edge that is followed, and so a narrower gap than is given."]}, "TASK, a meta-GGA made for band gaps": {"k_mesh": "3×3×3, through Γ", "spin": "It was run without spin.", "outcome": "Each dopant gives 1 free hole to the host's valence band, or 2.0×10²⁰ cm⁻³.", "undoped_gap_eV": 0.785, "gap_change_eV": -0.012, "conduction_edge": {"shift_eV": 0.008, "weight_kept_percent": 100, "on_the_dopant_percent": 0.3}, "valence_edge": {"shift_eV": 0.02, "weight_kept_percent": 100, "on_the_dopant_percent": 0.4}, "next_valleys": [{"band": "conduction", "at": "Γ", "from_the_edge_when_undoped_eV": -0.077, "change_eV": -0.002}, {"band": "conduction", "at": "0.81 of the way from Γ to X", "from_the_edge_when_undoped_eV": 0.439, "change_eV": 0.003}], "free_holes": {"with_the_dopant": {"fermi_level_below_the_valence_edge_eV": 0.168, "fermi_level_below_the_conduction_edge_eV": 0.941, "optical_mass_in_electron_masses": 0.232, "unscreened_plasma_energy_eV": 1.1}, "undoped_in_a_uniform_background": {"gap_change_eV": 0.002, "fermi_level_below_the_valence_edge_eV": 0.169, "absorption_edge's_rise_eV": 0.306, "optical_mass_in_electron_masses": 0.231, "unscreened_plasma_energy_eV": 1.1}, "undoped_with_rigid_bands": {"fermi_level_below_the_valence_edge_eV": 0.17, "absorption_edge's_rise_eV": 0.307, "optical_mass_in_electron_masses": 0.231, "unscreened_plasma_energy_eV": 1.1, "states_at_the_fermi_level_per_eV_cm3": 1.9e+21}}, "band_at_the_fermi_surface": {"slope_over_the_undoped_band's": 0.99, "at_each_pair_of_k_points": [0.99, 0.99, 1.0, 0.99], "with_only_the_seven_nearest_put_down_to_the_array": 0.99, "with_the_array's_own_slowing": 0.99, "weight_kept_percent": 100, "on_the_dopant_percent": 0.4, "on_the_replaced_atom_when_undoped_percent": 0.5}, "scattering_potential_for_holes_eV_ang3": 46.0, "notes": ["It's given no absorption edge with the dopant, since the conduction band wasn't followed at that transition's k-point.", "In this method the undoped conduction band has another state 0.08 eV further into the gap than the edge that is followed, and so a narrower gap than is given."]}, "LAK, a meta-GGA made for gaps and bonding": {"k_mesh": "3×3×3, through Γ", "spin": "It was run without spin.", "outcome": "Each dopant gives 1 free hole to the host's valence band, or 2.0×10²⁰ cm⁻³.", "undoped_gap_eV": 0.754, "gap_change_eV": -0.011, "conduction_edge": {"shift_eV": 0.008, "weight_kept_percent": 100, "on_the_dopant_percent": 0.3}, "valence_edge": {"shift_eV": 0.02, "weight_kept_percent": 100, "on_the_dopant_percent": 0.5}, "next_valleys": [{"band": "conduction", "at": "Γ", "from_the_edge_when_undoped_eV": 0.032, "change_eV": -0.004}, {"band": "conduction", "at": "0.81 of the way from Γ to X", "from_the_edge_when_undoped_eV": 0.301, "change_eV": 0.004}], "free_holes": {"with_the_dopant": {"fermi_level_below_the_valence_edge_eV": 0.149, "fermi_level_below_the_conduction_edge_eV": 0.892, "optical_mass_in_electron_masses": 0.261, "unscreened_plasma_energy_eV": 1.03}, "undoped_in_a_uniform_background": {"gap_change_eV": 0.001, "fermi_level_below_the_valence_edge_eV": 0.15, "absorption_edge's_rise_eV": 0.269, "optical_mass_in_electron_masses": 0.26, "unscreened_plasma_energy_eV": 1.04}, "undoped_with_rigid_bands": {"fermi_level_below_the_valence_edge_eV": 0.15, "absorption_edge's_rise_eV": 0.272, "optical_mass_in_electron_masses": 0.26, "unscreened_plasma_energy_eV": 1.04, "states_at_the_fermi_level_per_eV_cm3": 2.1e+21}}, "band_at_the_fermi_surface": {"slope_over_the_undoped_band's": 0.99, "at_each_pair_of_k_points": [0.99, 0.99, 0.99, 0.99], "with_only_the_seven_nearest_put_down_to_the_array": 0.99, "with_the_array's_own_slowing": 0.99, "weight_kept_percent": 99, "on_the_dopant_percent": 0.5, "on_the_replaced_atom_when_undoped_percent": 0.5}, "scattering_potential_for_holes_eV_ang3": 45.0, "notes": ["It's given no absorption edge with the dopant, since the conduction band wasn't followed at that transition's k-point."]}, "no_result": {"HSE06": "It wasn't run in this cell."}, "agreement": "The methods agree on the number of free carriers. At the undoped lattice the gap changes by no more than 0.01 eV in r²SCAN, and narrows in TASK and LAK. Against the rigid bands', the optical mass changes by no more than 8% in r²SCAN, TASK and LAK."}, "run_times": ["PBEsol relaxation of a doped cell in VASP, 6 runs (64 atoms): 227 to 596 s each on 8 vCPUs (AMD EPYC, Intel Xeon).", "r²SCAN relaxation of a doped cell in VASP (64 atoms): 468 s on 16 vCPUs (AMD EPYC).", "r²SCAN relaxation of a doped cell in VASP, 2 runs (64 to 216 atoms): 781 to 2,431 s each on 32 vCPUs (AMD EPYC).", "r²SCAN bands of the doped cell in VASP (216 atoms): 4,906 s on 32 vCPUs (AMD EPYC).", "r²SCAN bands of the undoped cell in VASP (216 atoms): 2,544 s on 32 vCPUs (Intel Xeon).", "r²SCAN bands of the undoped cell with carriers in a uniform background in VASP (216 atoms): 2,315 s on 32 vCPUs (Intel Xeon).", "TASK bands of the doped cell in VASP (216 atoms): 3,206 s on 32 vCPUs (AMD EPYC).", "TASK bands of the undoped cell in VASP (216 atoms): 3,179 s on 32 vCPUs (Intel Xeon).", "TASK bands of the undoped cell with carriers in a uniform background in VASP (216 atoms): 3,436 s on 32 vCPUs (AMD EPYC).", "LAK bands of the doped cell in VASP (216 atoms): 4,131 s on 32 vCPUs (AMD EPYC).", "LAK bands of the undoped cell in VASP (216 atoms): 3,283 s on 32 vCPUs (AMD EPYC).", "LAK bands of the undoped cell with carriers in a uniform background in VASP (216 atoms): 2,224 s on 32 vCPUs (AMD EPYC).", "r²SCAN stress of the doped cell in VASP (216 atoms): 2,181 s on 32 vCPUs (Intel Xeon).", "r²SCAN stress of the undoped cell in VASP (216 atoms): 2,072 s on 32 vCPUs (AMD EPYC)."]}